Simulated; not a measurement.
{"formula": "InSnBi2", "space_group": "Fm-3m", "property": "optical response and colour of a metal", "method": {"name": "r²SCAN+rVV10", "program": "dft", "known_error": "In our tests on 21 metals, its reflectance near 633 nm missed the measured one by 4 percentage points in the median, but by 19 to 28 in copper, TiN and AuAl₂, and in an earlier test by 38 in VN."}, "notes": ["The spectrum is that of independent particles, without local fields or spin–orbit coupling. The free electrons' damping isn't calculated, but taken as 0.1 eV. The transitions between bands are smeared by 0.1 eV, and their lifetimes, which would smooth peaks and dips, are left out.", "A reflectance is a flat surface's at normal incidence, and the colour is that of its mirror reflection in daylight. They and ε are means over polarisations. The film is free-standing and has that mean ε, and the sunlight is AM1.5G. The sphere is far smaller than the wavelength, and a value for a range is a mean over photon energy. The dip is the lowest clear local minimum from 390 to 750 nm, and its place is only rough.", "The lowest plasmon is taken as the first energy at which ε₁ rises through zero with an ε₂ under 2, or under 5 if that zero is sharp. The strongest peak of energy loss can lie far higher. Over 8 eV ε₁ often grazes zero, so the plasmon can be many eV wide, and another zero could have counted. Its energy hasn't been tested against measurement."], "structure": {"cell": {"a": 7.712}, "sites": [["In", "4a", 0, 0, 0], ["Sn", "4b", 0.5, 0.5, 0.5], ["Bi", "8c", 0.25, 0.25, 0.25]], "relaxed_in": "r²SCAN+rVV10", "starting_structure": "a calculated one from the Alexandria database"}, "values": {"unscreened_plasma_energy_of_free_electrons_eV": 9.32, "lowest_plasmon_eV": 13.47, "interband_onset_eV": null, "reflectance_percent": {"450 nm": 80, "550 nm": 70, "633 nm": 80, "650 nm": 81}, "permittivity_at_633_nm": {"ε1": -26, "ε2": 21}, "dip_in_reflectance": {"wavelength_nm": 550, "reflectance_percent": 70}, "interband_ε2": {"0.5 eV": 53, "0.75 eV": 29, "1 eV": 24, "1.25 eV": 29, "1.5 eV": 42, "2 eV": 19, "3 eV": 11, "5 eV": 2.5}, "plasmonic_quality_−ε1/ε2_at_633_nm": 1.2, "colour_CIELAB": {"L*": 89, "a*": 6, "b*": -4, "C*": 7}, "sunlight_absorbed_by_an_opaque_piece_percent": 18, "daylight_through_a_10_nm_film_percent": 15, "absorption_of_a_small_sphere_in_water_um2_per_um3": {"400 to 700 nm": 6.9, "700 to 1350 nm": 1.9}, "mean_interband_ε2_from_800_to_2500_nm": 32}, "ground_state": {"method": "r²SCAN+rVV10", "program": "dft", "energy_above_hull_meV_per_atom": 164, "magnetic_order": "none"}, "notes_on_the_results": {"notes": ["With the transitions between bands, the lowest plasmon lies at 13.47 eV, where the mean ε₁ rises through zero and ε₂, with the free electrons' part, is 0.34.", "Up to 8 eV, the mean ε₂ of the transitions between bands has local peaks of 43 at 1.5 eV, 25 at 2.4 eV and 3.1 at 5.6 eV. It is already over 1 at 0.3 eV, the lowest energy that is looked at, so no onset is given. A clear window, in which it stays under 1 just above the plasmon, is looked for only where the plasmon lies under 5 eV.", "The absorption of a small sphere of it in water has no strong, clear peak between 0.5 and 5 eV, but rises to 126 μm² per μm³ by 5 eV. The sphere's plasmon needs ε₁ near −3.5 and a small ε₂."]}, "run_times": {"this_property": ["r²SCAN+rVV10 single point with independent-particle optics (4 atoms, 8×8×8 k-mesh, 65 bands, k·p interpolation between the k-points): 16 s on 4 vCPUs (AMD EPYC)."]}}